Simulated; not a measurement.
{"formula": "LiMnO4·3H2O", "space_group": "P6_3mc", "property": "Bader charges", "method": {"name": "r²SCAN+rVV10, with Bader's analysis of the density", "program": "our DFT code", "known_error": "In our tests on over 100 crystals, our DFT code's and VASP's mean charges of an element differed by 0.01 e in the median, and by about 0.3 e at most, in perchlorates, where our DFT code's match a calculation with all the electrons."}, "notes": ["Sites are numbered by element in the order of the structure's list, and are given only where an element's atoms differ by 0.05 e or more.", "A Bader charge is not an oxidation state: in a salt it's usually smaller, and in an alloy it also counts how the atoms share the space.", "Our own script averages the atoms' charges, and gives any maximum of the density on a bond between two like atoms of a non-metal or metalloid to those atoms.", "The remaining notes are on the crystal's structure and ground state.", "The gap in r²SCAN+rVV10 is typically 20 to 30% too narrow, by our tests."], "values": {"mean_charges_e": {"Li": 0.91, "Mn": 2.08, "O": -0.96, "H": 0.62}, "charges_of_unlike_sites_e": {"O1": -0.69, "O2": -1.26, "O3": -0.75}, "mean_basin_volumes_Å3": {"Li": 2.9, "Mn": 7.1, "O": 15.7, "H": 1.8}}, "structure": {"cell": {"a": 7.6, "c": 5.236}, "sites": [["Li", "2a", 0, 0, 0], ["Mn", "2b", "1/3", "2/3", 0.2407], ["O", "2b", "1/3", "2/3", 0.9378], ["O", "6c", 0.1233, 0.8767, 0.7491], ["O", "6c", 0.4481, 0.5519, 0.3411], ["H", "12d", 0.0663, 0.3357, 0.763]], "relaxed_in": "r²SCAN+rVV10", "starting_structure": "a calculated one from the Materials Project"}, "ground_state": {"method": "r²SCAN+rVV10", "program": "our DFT code", "energy_above_hull_meV_per_atom": 46, "magnetic_order": "none"}, "run_times": {"this_property": ["Our DFT code, r²SCAN+rVV10 single point with Bader charges (30 atoms, 175 k-points): 12 s on 16 vCPUs (AMD EPYC)."]}}